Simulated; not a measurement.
{"formula": "ZrNbO4", "space_group": "I4_1md", "property": "surface energy and work function", "of": {"face": "(1 0 1)", "terminations": ["O, with NbO2 at 0.20 Å, O at 0.42 Å and Nb at 1.32 Å beneath it as cut", "Zr, with O at 0.86 Å beneath it as cut"]}, "method": {"name": "r²SCAN on a slab", "program": "dft", "known_error": "In our r²SCAN tests on four faces of Fe and Ni, work functions were 0.25 to 1.0 eV too low, and Fe's mean surface energy matched measurement; other magnets' are untested."}, "notes": ["The slab was started in the crystal's magnetic order, and no other was tried at the face.", "The surface stress is rough: in our test on one face of a metal, it went from 0.8 to 1.9 N/m with the mesh and the thickness.", "The moments are sizes, for each element's outermost atoms, however deep those lie. Each is within a sphere whose radius is about 0.4 of its atom's shortest bond, so a change in that bond at the face changes the value by that alone.", "The cut breaks 12.5 Zr–O (2.09 to 2.18 Å) and 3.1 Nb–O (2.02 Å) bonds per nm², for the two new faces together.", "The slab's two sides differ, so its energy and stress are their means, and any pair of numbers is in the order of the terminations.", "The slab is bare and stoichiometric. A learned potential (PET-OMat) chose its cut and starting positions, from which r²SCAN relaxed it, with its middle held. A reconstruction may have been missed, and no other thickness was tried.", "The remaining notes are on the crystal's structure and ground state.", "Without a U, r²SCAN can turn an insulating oxide or halide with moments into a metal.", "r²SCAN can give a metal moments that are too large, or that the real one lacks, and can choose the wrong order."], "values": {"mean_surface_energy_J_per_m2": 1.48, "work_function_eV": [4.31, 2.11], "mean_tensile_surface_stress_averaged_over_directions_N_per_m": 1.7, "outer_atoms_move_out_from_slab_middle_A": [{"O": 0.02}, {"Zr": -0.43}], "moment_within_spheres_of_topmost_atoms_μB": [{"Nb": 0.23}, {"Nb": 0.0}], "their_moment_within_spheres_in_the_crystal_μB": [{"Nb": 0.47}, {"Nb": 0.47}]}, "structure": {"cell": {"a": 6.839, "c": 6.364}, "sites": [["Zr", "4a", 0, 0, 0], ["Nb", "4a", 0, 0, 0.4985], ["O", "8b", 0, 0.2996, 0.5155], ["O", "8b", 0, 0.305, 0.0009]], "relaxed_in": "r²SCAN", "starting_structure": "a calculated one from the Alexandria database", "slab": {"atoms": 36, "thickness_A": 14.0, "surface_cell": {"a": 5.79, "b": 5.79, "gamma": 107.6}}}, "ground_state": {"method": "r²SCAN", "program": "dft", "energy_above_hull_meV_per_atom": 95, "magnetic_order": "ferromagnetic"}, "notes_on_the_results": {"notes": ["Another cut of this face gives 1.29 J/m², as the mean of its two sides.", "The remaining notes are on the crystal's structure and ground state.", "Another structure of this formula, one from the Materials Project in space group C2/c, lies 15 meV per atom below the crystal."]}, "run_times": {"this_property": ["The learned potential PET-OMat, first guess at the structure, which DFT may not use (12 atoms): 5 s on 4 vCPUs (AMD EPYC).", "The learned potential PET-OMat, screening and relaxations of candidate slabs, 3 runs (at most 96 atoms): from 51 s (1 face) to 4.4 min (13 faces) on 16 vCPUs (Intel Xeon), summing to 7.6 min.", "r²SCAN relaxation in a fixed cell, 5 runs (spin-polarised, cell with vacuum): from 69 s (36 atoms, 49 k-points, 7 steps) to 26 min (72 atoms, 28 k-points, 24 steps) on 16 vCPUs, summing to 43 min.", "r²SCAN single point, 8 runs (spin-polarised): from 28 s (12 atoms, 1,400 k-points) to 7.2 min (72 atoms, 50 k-points, cell with vacuum) on 16 vCPUs, summing to 19 min.", "Together these used 18 vCPU-hours.", "These runs were for 4 cuts of its faces together."]}}